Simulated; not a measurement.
{"formula": "Ba3PtAl10O20", "space_group": "C2/m", "property": "relaxed structure and formation energy", "method": {"name": "r²SCAN", "program": "dft", "known_error": "On oxides and halides in our tests, it missed measured formation enthalpies by 0.07 eV per atom and volumes by 1% on average. Its competing phases and elements may have used any of our builds. Put on one zero, their energies agreed within 0.13 meV per atom in nine of ten, but about one magnetic run in fifty ended in another state."}, "notes": ["A learned potential took the relaxation's first steps, and DFT finished it. No distortion of lower symmetry was looked for, except any that an order of spins or orbitals brings, so the crystal may be unstable against one.", "The values with spin–orbit coupling rest on a further run, with no atom moved. All the others leave it out.", "The hull is built from a list of measured and predicted phases of these elements, in the same method. Most of those were relaxed by a learned potential and then loosely by DFT, which in a few left the potential's cell as it was.", "In our tests the cohesive energies of 22 transition metals missed by 0.4 eV per atom on average, and a compound carries its elements' errors in proportion.", "A label such as Ba1 counts that element's sites, in the structure's order.", "The formation energy is relative to bcc Ba, fcc Pt, fcc Al and O₂ molecules.", "Our list of phases has no other structure of this formula, so none was compared.", "In our tests on compounds of Rh, Ir, Pd, Pt or Au with oxygen or a halogen, the gap in r²SCAN was typically 30 to 50% narrower than HSE06's, which may itself be too wide."], "structure": {"cell": {"a": 15.602, "b": 11.342, "c": 5.053, "beta": 108.05}, "sites": [["Ba", "2a", 0, 0, 0], ["Ba", "4i", 0.2771, 0, 0.2565], ["Pt", "2b", 0, 0.5, 0], ["Al", "4h", 0, 0.3642, 0.5], ["Al", "8j", 0.1358, 0.2862, 0.1639], ["Al", "8j", 0.1471, 0.1399, 0.6602], ["O", "4i", 0.1068, 0, 0.5323], ["O", "4i", 0.4361, 0, 0.5933], ["O", "8j", 0.0702, 0.3741, 0.8804], ["O", "8j", 0.0856, 0.2549, 0.4328], ["O", "8j", 0.1382, 0.1515, 0.9976], ["O", "8j", 0.2385, 0.3562, 0.3082]], "relaxed_in": "r²SCAN", "before_relaxation": {"source": "a guess, made by putting other elements into another crystal's structure, and relaxing or resizing it with learned potentials", "space_group": "C2/m", "cell": {"a": 15.611, "b": 11.35, "c": 5.049, "beta": 108.1}, "sites": [["Ba", "2a", 0, 0, 0], ["Ba", "4i", 0.2772, 0, 0.255], ["Pt", "2b", 0, 0.5, 0], ["Al", "4h", 0, 0.3641, 0.5], ["Al", "8j", 0.1358, 0.286, 0.1636], ["Al", "8j", 0.1471, 0.1399, 0.6597], ["O", "4i", 0.1067, 0, 0.532], ["O", "4i", 0.4357, 0, 0.592], ["O", "8j", 0.0707, 0.3744, 0.881], ["O", "8j", 0.0853, 0.2544, 0.4314], ["O", "8j", 0.1385, 0.1511, 0.9977], ["O", "8j", 0.2386, 0.356, 0.3092]]}}, "values": {"formation_energy_eV_per_atom": -3.1, "energy_above_hull_meV_per_atom": 0, "cohesive_energy_eV_per_atom": 6.17, "band_gap_eV": 3.22, "gap_is_direct": false, "least_direct_gap_eV": 3.25, "density_g_per_cm3": 4.68, "volume_Å3_per_atom": 12.5, "magnetic_order": "none", "formation_energy_with_spin_orbit_eV_per_atom": -3.102, "band_gap_with_spin_orbit_eV": 3.22, "least_direct_gap_with_spin_orbit_eV": 3.25, "dimensions_of_bonding": 3, "is_polar": false, "nearest_neighbours_Å": {"Al–O": 1.73, "Pt–O": 1.99, "Ba–O": 2.54}, "neighbours": {"Ba1": "8 O (2 at 2.69, 4 at 2.76 and 2 at 3.29 Å) [4 more O at 3.62 Å]", "Ba2": "9 O at 2.54 to 3.23 Å [1 more O at 3.36 Å]", "Pt": "6 O (2 at 1.99 and 4 at 2.00 Å) [PtO₆ octahedron, angles 80 to 100°]", "Al1": "6 O (2 at 1.90, 2 at 1.93 and 2 at 1.97 Å) [AlO₆ octahedron, angles 77 to 100°]", "Al2 and Al3": "4 O at 1.73 to 1.81 Å [AlO₄ tetrahedron, angles 101 to 117°]", "O1": "2 Al at 1.75 Å (129° apart) and 3 Ba (1 at 2.69, 1 at 3.29 and 1 at 3.36 Å)", "O2": "2 Al at 1.97 Å, 1 Pt at 1.99 Å and 1 Ba at 2.54 Å", "O3": "2 Al at 1.78 and 1.90 Å, 1 Pt at 2.00 Å and 1 Ba at 3.04 Å", "O4": "3 Al (1 at 1.80, 1 at 1.81 and 1 at 1.93 Å)", "O5": "2 Al at 1.75 and 1.76 Å (123° apart) and 2 Ba at 2.76 Å", "O6": "2 Al at 1.73 and 1.74 Å (147° apart) and 2 Ba at 2.81 and 3.23 Å"}, "shortest_distances_of_other_pairs_Å": {"Pt–Al": 2.96, "Al–Al": 2.97, "Ba–Al": 3.45}, "lowest_mixture_of_other_formulas": [{"formula": "Ba7Al64O103", "space_group": "P-62m", "share_of_atoms": 0.476, "formation_energy_eV_per_atom": -3.324, "structure_is_from": "the Materials Project"}, {"formula": "Ba2Al6O11", "space_group": "Pnnm", "share_of_atoms": 0.377, "formation_energy_eV_per_atom": -3.328, "structure_is_by_analogy": true}, {"formula": "BaPtO3", "space_group": "P6_3cm", "share_of_atoms": 0.147, "formation_energy_eV_per_atom": -1.738, "structure_is_by_analogy": true}], "energy_above_that_mixture_meV_per_atom": -7}, "notes_on_the_results": {"notes": ["Through its 8 O, Ba1 shares edges with 4 Ba and 4 Al, and corners with 8 Al. Through its 9 O, Ba2 shares edges with 3 Ba, 1 Pt and 6 Al, and corners with 1 Pt and 6 Al. Through its 6 O, Pt shares edges with 2 Ba and 4 Al, and corners with 2 Ba and 4 Al. Through its 6 O, Al1 shares edges with 2 Ba, 2 Pt and 1 Al, and corners with 6 Al (Al–O–Al 120 to 142°). Through its 4 O, Al2 shares an edge with 1 Ba, and corners with 3 Ba, 1 Pt and 5 Al (Al–O–Al 111 to 147°). Through its 4 O, Al3 shares edges with 2 Ba, and corners with 2 Ba and 5 Al (Al–O–Al 111 to 147°).", "The relaxed crystal is itself among the listed phases, one built by analogy with a form of Ba₃Al₁₀TiO₂₀.", "No moments survive from a start with parallel spins.", "The band gap is indirect, from the zone-boundary point k = (0, 0, 0.5) to the zone-boundary point k = (1, 0, −0.5). The least direct gap lies at the zone-boundary point k = (0, 0, 0.5). Here k is in the reciprocal axes of the conventional cell."]}, "run_times": {"relaxation_and_ground_state": ["The learned potential PET-MAD, first guess at the structure, which DFT may not use (34 atoms): 11 s on 4 vCPUs (Intel Xeon).", "r²SCAN single point, 2 runs (34 atoms): 15 s (24 k-points, spin-polarised) and 23 s (96 k-points) on 16 vCPUs (AMD EPYC).", "r²SCAN single point (34 atoms, 16 k-points): 15 s on 4 vCPUs (AMD EPYC).", "r²SCAN relaxation (34 atoms, 24 k-points, 5 steps): 11 s on 16 vCPUs (AMD EPYC).", "r²SCAN single point with band energies, 3 runs (34 atoms, 24 k-points): from 13 s (bands at 31 k-points) to 17 s (bands at 76 k-points) on 16 vCPUs (AMD EPYC), summing to 43 s.", "r²SCAN+SOC single point with band energies (34 atoms, 16 k-points, bands at 10 k-points): 26 s on 16 vCPUs (AMD EPYC).", "Together these used 33 vCPU-minutes."]}}